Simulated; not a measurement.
{"step": "HCl* + O* → OH* + Cl*", "face": "Mo(321)", "about": "Part of a network of reactions for the thermal atomic layer deposition of Mo on itself. The slab was cut from the crystal at rev-vdW-DF2's lattice (a = 3.149 Å), and is 8.2 Å thick, with its lowest 45% of atoms held. It has narrow (110) terraces, between close-packed steps. In rev-vdW-DF2's tests of this slab with Cl, CO and an adatom, a finer k-mesh than the energies' moved an energy of adsorption by up to 0.02 eV (0.9%), a wider cell (where the site was the same) by 0.010 eV (0.5%), and more held layers by 0.007 eV (0.4%), where the percentages are of those energies' mean size.", "method": "Plane-wave PAW DFT in our DFT code. rev-vdW-DF2 made the structures and vibrations, from starts that learned potentials proposed, and r²SCAN+rVV10, optB88-vdW and RPBE are single points on those structures. optB88-vdW is close kin to rev-vdW-DF2, so their agreement shows little, and RPBE has no dispersion, so it binds large fragments too weakly. A star marks what is adsorbed. Each fragment is alone in its cell on a clean face, where a film that grows is crowded and rough. Energies are electronic, with no zero-point energy unless they say so. The slab is Mo66, with its lowest 30 atoms held, in a cell of 1.11 nm² by 25 Å, with a dipole correction. Its k-mesh is 2×2 shifted for structures and 3×3 for energies, which are extrapolated from a Gaussian smearing of 0.2 eV. Each energy had a search for lower electronic states. rev-vdW-DF2's also tested for a magnet, and the other methods have spin only where it found one. Wavenumbers are with the slab held still, so by the reduced mass the stretch of a bond to one of its atoms is too low, by up to about half where that atom is much the lighter. Reactants and products are each at their lowest found, and apart, from runs that aren't among those timed here. Atoms count as bonded within 1.22 times the sum of their covalent radii plus 0.1 Å, and hollows of different stacking aren't told apart.", "search": "The learned potential PET-MAD began 18 scans and 40 guesses with the bonds half made, and refined the lowest, which it also tried at 24 other places. Another learned potential climbed from 32 copies of the lowest tops. DFT tried 2 of the lowest paths, and a lower one may exist. Moves between sites and conformers are taken to be faster than the step. One calculator jumped between all these structures, which is the likely cause of any warning on its trajectory's energy.", "known_errors": ["Against 15 barriers of small molecules on Ru, Rh, Ir and NiAl, derived from measurements (three are those of functionals that match molecular beams, one of them RPBE), the mean absolute error was 0.41 eV (46% of the mean size) in rev-vdW-DF2, 0.50 (55%) in r²SCAN+rVV10, 0.35 (39%) in optB88-vdW and 0.16 (18%) in RPBE. On average rev-vdW-DF2 put the 7 from the gas 0.56 eV (77%) too low, the 5 splittings on the surface 0.29 eV (31%) too low and the 3 recombinations 0.28 eV (22%) too high. In rev-vdW-DF2, 29 differences between them of over 0.2 eV (0.87 on average) were 58% off, and 86% had the right sign. So rev-vdW-DF2 missed our pass mark (0.2 eV and 25%, with differences under 50% off and 85% right in sign). RPBE met it. Trends between faces are barely tested. No measured case had a halogen, a precursor or a large ligand, or was on Mo or a silicide.", "A random 162 steps were searched again on PET-MAD alone, about three times as hard and from another seed. In rev-vdW-DF2 its top was over 0.1 eV lower (about 14% of a typical barrier) in 24, and that much higher in 11. Only 10 of the lower ones were converged saddles that lead to the products, and those were at most 0.5 eV lower.", "As a test of the program alone, VASP made r²SCAN+rVV10 single points on the same structures for 1099 steps of smaller fragments without spin. Its barriers differed from our DFT code's by a mean 0.004 eV (0.6% of their mean size), and by at most 0.03."], "outcome": "In DFT a rough band between a minimum of the reactants and one of the products showed no saddle above both, so the top is the highest minimum on it.", "top_above_the_reactants_eV": {"rev-vdW-DF2": -0.1, "r²SCAN+rVV10": -0.07, "optB88-vdW": -0.13, "RPBE": -0.28, "range": "0.21 eV, 145% of their mean size (0.06 eV without RPBE)"}, "reaction_energy_eV": {"rev-vdW-DF2": -1.99, "r²SCAN+rVV10": -2.15, "optB88-vdW": -2.03, "RPBE": -2.13, "range": "0.16 eV, 8% of their mean size (0.16 eV without RPBE)", "signs": "agree"}, "rates": {"about": "By transition-state theory, at kT/h over the highest in free energy of the top and the two sides, with no tunnelling, diffusion or count of equivalent paths. Where two fragments meet, a constant is per site, and is to be multiplied by both coverages. The adsorbate's atoms vibrate harmonically on a rigid slab, with imaginary modes and those under 50 cm⁻¹ raised to that, which understates the entropy of what is loosely bound.", "°C": [200, 300, 400], "forward": "In every method its free energy only falls, so it's at the theory's ceiling of kT/h, about 1e13 per s.", "backward": {"rev-vdW-DF2_zero_point_change_to_the_top_eV": -0.1, "rev-vdW-DF2_prefactor_over_the_top_at_300_°C_per_s": "7.5e+13", "log10_rate_constant_per_s": {"rev-vdW-DF2": [-6.7, -3.0, -0.5], "r²SCAN+rVV10": [-8.3, -4.4, -1.6], "optB88-vdW": [-7.1, -3.4, -0.8], "RPBE": [-8.1, -4.2, -1.4], "range": [1.6, 1.4, 1.1], "range_without_RPBE": [1.6, 1.4, 1.1]}}}, "in_rev-vdW-DF2": {"apart": {"HCl*": "Cl to 2 Mo", "O*": "O to 3 Mo", "Cl*": "Cl to 2 Mo", "OH*": "O to 2 Mo"}, "along_the_path": {"before": {"eV_against_the_top_on_the_structures_mesh": 0.0, "parting_Cl1–H2_Å": 1.32, "forming_H2–O3_Å": 2.39, "bonded": "Cl to 1 Mo; O to 2 Mo"}, "top": {"eV_against_the_top_on_the_structures_mesh": 0.0, "parting_Cl1–H2_Å": 1.32, "forming_H2–O3_Å": 2.39, "bonded": "Cl to 1 Mo; O to 2 Mo"}, "after": {"eV_against_the_top_on_the_structures_mesh": -1.58, "parting_Cl1–H2_Å": 3.02, "forming_H2–O3_Å": 0.97, "bonded": "Cl to 3 Mo; O to 2 Mo"}}, "at_the_top": {"bonds_to_the_slab_Å": {"Cl1–Mo(s)": [2.65], "O3–Mo(s)": [1.95, 1.96]}, "own_bonds_Å": {"Cl1–H2": 1.32}, "bader_charge_e": -1.05, "bader_charges_e": {"Cl1": -0.32, "H2": 0.32, "O3": -1.05}, "work_function_eV": {"clean": 4.45, "with_it": 4.34}, "d_band_centre_of_the_bonded_atoms_when_clean_eV": -0.15, "largest_move_of_a_slab_atom_Å": 0.14, "wavenumbers_cm-1": "24 40 128 162 258 338 487 566 2497", "structure_Å": "Cl1 0.00 0.00 2.58; H2 -0.92 0.94 2.60; O3 -2.68 2.10 1.46; Mo(s) 0.14 -0.85 0.08; Mo(s) -1.88 1.01 0.05; Mo(s) -3.86 2.90 0.14"}}, "notes": ["Another path has a saddle in rev-vdW-DF2, at +0.10 eV from this top.", "In rev-vdW-DF2, r²SCAN+rVV10, optB88-vdW, RPBE the top lies below the reactants or the products, so the barrier is only the rise to the higher of those."], "notes_on_the_results": {"doubts": ["The minimum just before the top, with the reactants side by side, lies 0.13 eV below them apart, so the barrier from there is that much higher."]}, "run_times": ["a search for a fragment's poses with the learned potential PET-MAD (68 atoms): 161 s on 16 vCPUs (AMD EPYC).", "a search for a step's saddles with the learned potential PET-MAD (69 atoms): 772 s on 16 vCPUs (AMD EPYC).", "rev-vdW-DF2 search for a saddle and its ends in our DFT code, with the learned potential PET-MAD choosing the steps (69 atoms): 2,484 s on 16 vCPUs (AMD EPYC).", "rev-vdW-DF2 relaxation of a slab in our DFT code (66 atoms): 29 s on 16 vCPUs (AMD EPYC).", "rev-vdW-DF2 single point on a slab in our DFT code, with a search for lower electronic states, 3 runs (66 to 69 atoms): 16 to 465 s each on 16 vCPUs (AMD EPYC).", "r²SCAN+rVV10 single point on a slab in our DFT code, with a search for lower electronic states, 2 runs (66 to 69 atoms): 117 to 198 s each on 16 vCPUs (AMD EPYC).", "optB88-vdW single point on a slab in our DFT code, with a search for lower electronic states, 2 runs (66 to 69 atoms): 36 to 81 s each on 16 vCPUs (AMD EPYC).", "RPBE single point on a slab in our DFT code, with a search for lower electronic states, 2 runs (66 to 69 atoms): 34 to 67 s each on 16 vCPUs (AMD EPYC).", "searches for saddles and their ends with a learned potential, and not DFT (69 atoms): 8 s on one shared H100.", "rev-vdW-DF2 force constants of an adsorbate by finite differences in our DFT code (69 atoms): 369 s on 16 vCPUs (AMD EPYC)."]}